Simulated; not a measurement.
{"formula": "La2Cu4AgGe3", "space_group": "P-4m2", "property": "Bader charges", "method": {"name": "r²SCAN, with Bader's analysis of the density", "program": "our DFT code", "known_error": "In our tests on over 100 crystals, our DFT code's and VASP's mean charges of an element differed by 0.01 e in the median, and by about 0.3 e at most, in perchlorates, where our DFT code's match a calculation with all the electrons."}, "notes": ["Sites are numbered by element in the order of the structure's list, and are given only where an element's atoms differ by 0.05 e or more.", "A Bader charge is not an oxidation state: in a salt it's usually smaller, and in an alloy it also counts how the atoms share the space.", "Our own script averages the atoms' charges, and gives any maximum of the density on a bond between two like atoms of a non-metal or metalloid to those atoms.", "Electrons between the atoms, as in an electride, count as an atom's unless the density has a maximum there."], "values": {"mean_charges_e": {"La": 1.55, "Cu": -0.24, "Ag": -0.33, "Ge": -0.6}, "charges_of_unlike_sites_e": {"Cu1": -0.22, "Cu2": -0.21, "Cu3": -0.27, "Ge1": -0.49, "Ge2": -0.66}, "mean_basin_volumes_Å3": {"La": 21.7, "Cu": 15.0, "Ag": 19.3, "Ge": 20.4}}, "structure": {"cell": {"a": 4.297, "c": 9.958}, "sites": [["La", "2g", 0, 0.5, 0.2401], ["Cu", "1a", 0, 0, 0], ["Cu", "1b", 0.5, 0.5, 0], ["Cu", "2g", 0, 0.5, 0.6315], ["Ag", "1c", 0.5, 0.5, 0.5], ["Ge", "1d", 0, 0, 0.5], ["Ge", "2g", 0, 0.5, 0.872]], "relaxed_in": "r²SCAN", "starting_structure": "a calculated one from the Alexandria database"}, "ground_state": {"method": "r²SCAN", "program": "our DFT code", "energy_above_hull_meV_per_atom": 40, "magnetic_order": "none"}, "run_times": {"this_property": ["Our DFT code, r²SCAN single point with Bader charges (10 atoms, 486 k-points): 39 s on 4 vCPUs (AMD EPYC)."]}}